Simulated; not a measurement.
{"material": "amorphous SiO₂/largely crystalline HfO₂ with an oxide layer of 75% Th and 25% B", "family": "dipole layers between amorphous silica and largely crystalline hafnia", "design": {"dopant": "B", "codopant": "Th", "share": 75}, "added_cations_1e14_per_cm2": {"B": 1.81, "Th": 5.44}, "method": "Learned potentials made this structure. NEP89 quenched the two films, and PET-MAD relaxed them, and then, with every mass set to 25 u, melted the middle of the stack at 5000 K, held it at 3200 K for 4.5 ps, cooled it to 1400 K in 9 ps and then to 100 K, and relaxed it. r²SCAN at 500 eV (PAW, Γ point, dipole correction) then relaxed it for up to 12 steps, towards 0.12 eV/Å. Atoms tagged 0 stayed where the potentials put them, and those tagged 2 moved as one body. The undoped stacks' and crystalline oxides' values were calculated beforehand in the DFT code, with the same PAW files. A threshold shift is the vacuum step of a blank, which is the same stack with a layer of HfO₂, less this stack's.", "check_against_measurements": "This method missed its check: for six elements, differences between mean shifts were 0.32 V off, where 0.25 was allowed and predicting no change gives 0.44. That supports a large change's direction, and not its size. The other quantities are unchecked. No measured shift was compared for B. No measured shift was compared for Th.", "limits": "There is no silicon channel, gate metal or fixed charge, and the layer was put at the interface by hand. The potentials have no explicit long-range electrostatics. PET-MAD's energies favour large dipoles more than r²SCAN's do, so it probably exaggerates differences between layers. The slab's free faces can set its gap. The melt's height is fixed by an assumed volume for each oxide, which the added thickness mostly repeats.", "note": "This is one small glass. Its step scatters from glass to glass by 0.6 to 1.2 V, depending on the layer, so only the mean of many is a prediction. A state's shares are as the DFT code divides it among the atoms, and another division would give other shares.", "zero_of_the_shifts": "The blank only adds HfO₂ to HfO₂, which should shift nothing, yet its vacuum step lies 0.26 ± 0.05 V from that of the stack with no layer, for an unknown cause. So the zero of these shifts is unsure by about that much, and those from the blank were mostly more negative than the measured ones.", "threshold_shift_of_all_cells_V": {"mean": -0.376, "standard_error": 0.064, "cells": 128, "mean_from_the_stack_with_no_layer": -0.111}, "r2SCAN": {"vacuum_step_hafnia_less_silica_eV": -1.182, "slab_gap_eV": 4.227, "highest_filled_state_shares": {"Si": 0.01, "O": 0.93, "Hf": 0.01, "Th": 0.04, "B": 0.01}, "lowest_empty_state_shares": {"Si": 0.0, "O": 0.4, "Hf": 0.6, "Th": 0.0, "B": 0.0}, "threshold_shift_V": -0.214, "largest_force_left_eV_per_angstrom": 0.186, "dopants": {"B": {"effective_coordination_number": 2.96, "oxygen_bond_angstrom": 1.382, "share_of_its_oxygens_on_Si": 0.17, "share_of_its_oxygens_on_Hf": 0.33}, "Th": {"effective_coordination_number": 5.68, "oxygen_bond_angstrom": 2.319, "share_of_its_oxygens_on_Si": 0.39, "share_of_its_oxygens_on_Hf": 0.57}}, "Si_O_Si_bridges": 42, "oxygens_on_one_Si": 12, "O_O_bonds": 0}, "structure_from_the_learned_potentials": {"cell_angstrom": [10.5, 10.5, 29.0], "elements": "Si O O Si O O O O O O O O O O Si O O O O Si O Si O Si O O O Si O O Si O Si Si O O O O O Si O O Si Si Si Si Si O O O O O O Si Si O O O Si Si Si Si O O O O O O Si Si O O O O Hf O O Hf Hf O O Hf O O O O O Hf Hf O O Hf Hf O O Hf O O O O O Hf O O O Hf Hf Hf O O Hf O O O Hf O O O O O O O O Hf O Hf Hf Hf Hf O O O O O O O O Hf Hf Hf Hf O O O O O O O O Th Th O O B O B O Th Th O O O Th O Th O O", "tags": "10011111001101001000000010101101100110010001010000011001001111001111100122122122222111111222112121112121222112121222112211221121211122121222111111111111111111111111111", "positions_angstrom": [[5.971, 5.66, 9.577], [6.033, 1.217, 6.082], [3.886, 8.082, 8.398], [3.589, 4.904, 11.654], [0.971, 1.729, 11.709], [10.458, 6.847, 11.48], [9.798, 0.767, 9.829], [7.268, 4.856, 10.26], [4.447, 2.524, 7.809], [1.002, 2.716, 5.045], [3.214, 3.332, 11.883], [7.042, 2.358, 11.105], [8.086, 0.843, 7.768], [1.487, 7.626, 9.523], [3.244, 1.565, 8.338], [6.092, 9.52, 7.614], [2.245, 5.632, 11.115], [9.304, 9.105, 7.817], [6.905, 5.936, 5.811], [1.547, 9.244, 5.649], [5.449, 5.414, 8.061], [9.769, 4.477, 8.278], [0.288, 3.91, 7.178], [2.596, 6.413, 5.772], [6.252, 0.452, 12.964], [10.462, 9.365, 5.37], [7.9, 9.549, 9.872], [6.982, 0.121, 6.784], [4.162, 5.472, 13.083], [4.744, 5.247, 10.552], [2.14, 1.703, 5.66], [7.272, 2.574, 13.932], [5.426, 6.036, 13.95], [4.805, 9.402, 8.585], [7.857, 9.764, 5.716], [8.73, 3.333, 8.84], [8.008, 10.259, 15.3], [8.753, 5.523, 7.588], [1.642, 5.239, 5.174], [2.554, 1.928, 11.359], [5.622, 3.816, 5.909], [9.032, 7.354, 5.753], [8.516, 5.862, 6.024], [7.354, 1.605, 12.601], [4.952, 2.414, 6.258], [9.928, 1.627, 11.262], [9.152, 8.893, 6.182], [4.192, 6.049, 5.752], [2.104, 0.169, 5.108], [2.278, 7.878, 5.067], [9.487, 4.816, 5.163], [2.711, 2.006, 9.756], [10.455, 9.177, 14.43], [5.515, 5.344, 6.425], [2.284, 7.912, 8.149], [5.332, 9.374, 10.155], [2.138, 6.531, 7.327], [2.01, 1.713, 7.296], [8.851, 10.339, 8.842], [9.507, 9.752, 15.622], [0.968, 6.31, 10.361], [8.036, 3.411, 10.322], [3.814, 0.082, 8.176], [1.738, 9.137, 7.252], [0.159, 5.236, 9.421], [8.886, 1.007, 12.354], [6.51, 7.184, 9.536], [3.297, 0.613, 11.887], [6.759, 8.548, 10.398], [0.465, 4.179, 5.588], [3.65, 2.209, 5.31], [7.132, 8.066, 11.867], [7.291, 10.032, 23.888], [2.043, 3.021, 23.906], [7.566, 8.183, 19.885], [2.043, 10.025, 23.894], [4.487, 6.518, 23.955], [2.236, 8.218, 19.845], [5.916, 3.021, 22.414], [9.731, 3.025, 23.952], [7.291, 3.028, 23.882], [0.671, 10.026, 22.422], [9.732, 6.528, 23.946], [0.063, 0.215, 16.407], [3.516, 2.838, 19.635], [5.446, 9.711, 16.423], [9.136, 8.738, 16.954], [7.627, 4.477, 15.427], [4.949, 3.256, 18.213], [2.043, 6.528, 23.904], [4.487, 3.016, 23.95], [0.673, 3.027, 22.431], [2.174, 4.79, 19.799], [0.831, 8.388, 18.348], [10.056, 4.776, 22.136], [4.836, 9.843, 18.48], [2.079, 8.273, 21.942], [0.92, 10.098, 20.232], [3.464, 6.493, 20.283], [1.057, 7.455, 15.613], [7.328, 8.275, 21.937], [7.493, 4.879, 19.87], [10.054, 8.277, 22.13], [4.08, 2.57, 16.562], [2.082, 4.778, 21.949], [8.586, 8.276, 23.519], [3.335, 1.268, 23.527], [7.383, 1.274, 19.731], [1.014, 1.436, 18.299], [7.329, 4.783, 21.933], [2.411, 1.17, 19.813], [4.486, 10.018, 23.952], [6.18, 6.556, 20.384], [9.732, 10.026, 23.945], [8.582, 1.276, 23.516], [7.326, 1.276, 21.93], [3.672, 8.105, 18.292], [3.613, 4.938, 18.255], [10.055, 1.279, 22.132], [4.8, 1.269, 22.131], [3.508, 9.947, 20.134], [5.928, 1.227, 18.273], [4.805, 4.772, 22.139], [3.335, 8.268, 23.528], [6.252, 3.007, 20.203], [4.775, 6.485, 18.824], [8.583, 4.776, 23.519], [10.253, 10.165, 18.461], [5.917, 10.022, 22.42], [8.886, 1.295, 18.363], [6.216, 10.008, 20.192], [1.0, 6.496, 20.268], [2.079, 1.28, 21.942], [4.803, 8.27, 22.137], [0.894, 2.964, 15.282], [7.293, 6.527, 23.898], [8.399, 7.523, 14.446], [0.674, 6.526, 22.427], [5.922, 6.522, 22.425], [3.338, 4.769, 23.532], [10.194, 2.979, 18.462], [6.15, 4.949, 18.404], [5.751, 5.711, 15.533], [0.964, 3.06, 20.277], [8.757, 3.378, 19.74], [8.736, 9.753, 19.738], [6.704, 3.173, 16.589], [6.281, 8.073, 18.305], [9.466, 3.562, 16.565], [8.641, 6.568, 12.63], [4.282, 9.725, 13.221], [3.23, 0.433, 17.879], [6.845, 5.338, 13.416], [10.221, 3.636, 15.361], [9.42, 3.214, 11.186], [1.177, 8.6, 14.874], [9.531, 4.451, 14.447], [6.139, 1.272, 15.612], [2.287, 1.259, 15.978], [0.805, 4.718, 18.227], [8.218, 6.007, 16.602], [4.073, 0.866, 14.593], [10.339, 6.616, 17.304], [2.335, 9.307, 14.595], [6.905, 7.972, 15.966], [8.639, 6.541, 19.376], [5.332, 7.681, 13.997]]}, "structure_after_r2SCAN": {"cell_angstrom": [10.5, 10.5, 29.0], "elements": "Si O O Si O O O O O O O O O O Si O O O O Si O Si O Si O O O Si O O Si O Si Si O O O O O Si O O Si Si Si Si Si O O O O O O Si Si O O O Si Si Si Si O O O O O O Si Si O O O O Hf O O Hf Hf O O Hf O O O O O Hf Hf O O Hf Hf O O Hf O O O O O Hf O O O Hf Hf Hf O O Hf O O O Hf O O O O O O O O Hf O Hf Hf Hf Hf O O O O O O O O Hf Hf Hf Hf O O O O O O O O Th Th O O B O B O Th Th O O O Th O Th O O", "tags": "10011111001101001000000010101101100110010001010000011001001111001111100122122122222111111222112121112121222112121222112211221121211122121222111111111111111111111111111", "positions_angstrom": [[5.964, 5.676, 9.567], [6.033, 1.217, 6.082], [3.886, 8.082, 8.398], [3.559, 4.919, 11.64], [0.926, 1.834, 11.674], [10.472, 6.862, 11.48], [9.847, 0.776, 9.754], [7.242, 4.818, 10.227], [4.447, 2.524, 7.809], [1.002, 2.716, 5.045], [3.223, 3.335, 11.862], [6.996, 2.206, 10.815], [8.086, 0.843, 7.768], [1.479, 7.634, 9.513], [3.244, 1.565, 8.338], [6.092, 9.52, 7.614], [2.237, 5.608, 11.033], [9.304, 9.105, 7.817], [6.905, 5.936, 5.811], [1.547, 9.244, 5.649], [5.449, 5.414, 8.061], [9.769, 4.477, 8.278], [0.288, 3.91, 7.178], [2.596, 6.413, 5.772], [6.155, 0.39, 12.731], [10.462, 9.365, 5.37], [7.903, 9.567, 9.868], [6.982, 0.121, 6.784], [4.014, 5.496, 13.1], [4.76, 5.323, 10.594], [2.14, 1.703, 5.66], [7.184, 2.563, 13.565], [5.278, 6.119, 13.92], [4.805, 9.402, 8.585], [7.857, 9.764, 5.716], [8.721, 3.311, 8.754], [8.056, 10.353, 14.887], [8.753, 5.523, 7.588], [1.642, 5.239, 5.174], [2.502, 1.992, 11.257], [5.622, 3.816, 5.909], [9.032, 7.354, 5.753], [8.516, 5.862, 6.024], [7.281, 1.5, 12.338], [4.952, 2.414, 6.258], [9.903, 1.63, 11.187], [9.152, 8.893, 6.182], [4.192, 6.049, 5.752], [2.104, 0.169, 5.108], [2.278, 7.878, 5.067], [9.487, 4.816, 5.163], [2.624, 2.162, 9.664], [10.506, 9.244, 14.032], [5.515, 5.344, 6.425], [2.284, 7.912, 8.149], [5.34, 9.326, 10.155], [2.138, 6.531, 7.327], [2.01, 1.713, 7.296], [8.859, 10.342, 8.829], [9.574, 9.886, 15.19], [0.953, 6.324, 10.35], [7.981, 3.349, 10.198], [3.814, 0.082, 8.176], [1.738, 9.137, 7.252], [0.122, 5.235, 9.435], [8.834, 0.928, 12.189], [6.544, 7.182, 9.43], [3.218, 0.617, 11.6], [6.797, 8.508, 10.358], [0.465, 4.179, 5.588], [3.65, 2.209, 5.31], [7.15, 7.92, 11.774], [7.318, 10.17, 23.458], [2.07, 3.159, 23.475], [7.571, 8.339, 19.467], [2.071, 10.164, 23.463], [4.514, 6.656, 23.524], [2.289, 8.348, 19.408], [5.943, 3.16, 21.983], [9.758, 3.163, 23.521], [7.318, 3.167, 23.451], [0.698, 10.165, 21.991], [9.76, 6.667, 23.515], [0.103, 0.401, 15.939], [3.51, 2.996, 19.223], [5.485, 9.878, 16.049], [9.23, 8.912, 16.552], [7.521, 4.737, 15.362], [5.001, 3.396, 17.812], [2.07, 6.667, 23.473], [4.514, 3.154, 23.519], [0.7, 3.166, 22.0], [2.247, 4.912, 19.363], [0.926, 8.564, 17.895], [10.083, 4.914, 21.706], [4.858, 9.998, 18.079], [2.106, 8.412, 21.511], [0.937, 10.256, 19.8], [3.506, 6.627, 19.778], [0.901, 7.351, 15.161], [7.355, 8.414, 21.506], [7.53, 5.056, 19.468], [10.081, 8.416, 21.7], [4.11, 2.749, 16.102], [2.11, 4.917, 21.518], [8.613, 8.415, 23.088], [3.362, 1.407, 23.096], [7.4, 1.426, 19.302], [1.026, 1.596, 17.876], [7.356, 4.922, 21.502], [2.436, 1.296, 19.39], [4.513, 10.157, 23.522], [6.177, 6.703, 19.938], [9.759, 10.165, 23.514], [8.609, 1.414, 23.085], [7.353, 1.415, 21.5], [3.708, 8.269, 17.846], [3.665, 5.049, 17.805], [10.082, 1.418, 21.701], [4.827, 1.408, 21.7], [3.539, 10.08, 19.733], [5.942, 1.354, 17.876], [4.832, 4.911, 21.708], [3.362, 8.406, 23.097], [6.249, 3.142, 19.779], [4.821, 6.626, 18.298], [8.61, 4.914, 23.088], [10.282, 10.307, 18.019], [5.944, 10.16, 21.989], [8.931, 1.457, 17.971], [6.245, 10.147, 19.786], [1.028, 6.639, 19.815], [2.106, 1.419, 21.512], [4.83, 8.408, 21.706], [0.767, 3.27, 14.966], [7.32, 6.666, 23.467], [8.46, 7.452, 14.149], [0.701, 6.665, 21.996], [5.949, 6.661, 21.994], [3.365, 4.908, 23.102], [10.212, 3.131, 18.139], [6.207, 5.065, 18.007], [5.596, 5.946, 15.526], [0.973, 3.194, 19.872], [8.75, 3.512, 19.38], [8.764, 9.874, 19.268], [6.642, 3.259, 16.276], [6.322, 8.233, 17.877], [9.377, 3.861, 16.309], [8.608, 6.28, 12.445], [4.109, 9.589, 12.845], [3.274, 0.651, 17.504], [6.658, 5.349, 13.429], [10.078, 3.882, 15.073], [9.318, 3.201, 11.136], [1.088, 8.369, 14.263], [9.325, 4.619, 14.151], [5.978, 1.403, 15.163], [2.224, 1.616, 15.669], [0.882, 4.817, 17.823], [8.164, 6.263, 16.444], [3.798, 0.693, 14.35], [10.34, 6.757, 17.021], [2.256, 8.645, 13.611], [6.97, 8.217, 15.552], [8.691, 6.696, 19.066], [5.279, 7.742, 13.788]]}, "run_times": ["melt and quench of 2 cells with the learned potential PET-MAD, 64 runs (167 atoms): 2,367 to 5,486 s each on 4 vCPUs (AMD EPYC, Intel Xeon).", "r²SCAN relaxation, 128 runs (167 atoms): 151 to 1,305 s each on 16 vCPUs (AMD EPYC, Intel Xeon).", "HSE06 single point, 4 runs (167 atoms): 779 to 1,494 s each on 16 vCPUs (AMD EPYC, Intel Xeon)."]}